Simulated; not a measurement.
{"formula": "Sr3SbN", "space_group": "P6_3/mmc", "property": "Seebeck coefficient against doping and temperature", "of": {"carriers": "electrons"}, "method": {"name": "Boltzmann equation at a constant relaxation time, on HSE06's bands with spin–orbit coupling", "program": "The DFT code and BoltzTraP2 26.3.1", "known_error": "In our only tests with gaps over 1 eV in r²SCAN, on three oxides and TiCoSb, whose gaps reach 2.2 eV, it fell short of all 14 measured coefficients, typically by a third. Our tests had bands that were fitted to HSE06's levels at fewer k-points."}, "notes": ["Each mass is that of one parabolic band with as many electrons and the same conductivity or Seebeck coefficient.", "The values without an axis are for grains of all orientations side by side.", "While one sign of carrier conducts, the coefficient depends on how the relaxation time changes with energy, and not on its length. The second set of values has scattering in proportion to the density of states, which in doped crystals missed measurements by more, nearly always falling short, and sometimes had the wrong sign.", "The highest power factor is sought among the dopings of 10¹⁷ to 10²¹ per cm³ that give the coefficient the carriers' own sign, and leave the Fermi level within 0.5 eV of the gap.", "Doping only moves the Fermi level in the static crystal's bands, which is crude at 10²¹ per cm³. Phonon drag and polarons are left out, and whether the crystal can be so doped or so heated isn't calculated.", "The remaining notes are on the crystal's structure and ground state.", "Without spin–orbit coupling, a narrow gap in r²SCAN+rVV10 of a compound of Sb, Te, Hg or Tl can be too wide as well as too narrow."], "structure": {"cell": {"a": 7.191, "c": 6.295}, "sites": [["Sr", "6h", 0.8439, 0.6878, 0.25], ["Sb", "2c", "1/3", "2/3", 0.25], ["N", "2a", 0, 0, 0]], "relaxed_in": "r²SCAN+rVV10", "starting_structure": "a calculated one from the Alexandria database"}, "values": {"net_doping_per_cm3": [1e+18, 1e+19, 1e+20, 1e+21], "seebeck_coefficient_microvolt_per_K": {"300 K": [-478, -286, -121, -26], "600 K": [-580, -384, -198, -60], "900 K": [-640, -442, -250, -94]}, "seebeck_coefficient_with_scattering_by_density_of_states_microvolt_per_K": {"300 K": [-358, -183, -71, 8], "600 K": [-493, -299, -129, -2], "900 K": [-559, -362, -175, -22]}, "seebeck_coefficient_by_axis_microvolt_per_K": {"a": {"300 K": [-478, -285, -119, -5], "600 K": [-575, -378, -190, -29], "900 K": [-624, -426, -233, -62]}, "c": {"300 K": [-477, -286, -122, -41], "600 K": [-586, -389, -204, -79], "900 K": [-652, -455, -264, -113]}}, "conductivity_over_relaxation_time_1e18_per_ohm_m_s": {"300 K": [0.077, 0.76, 6.8, 44], "600 K": [0.065, 0.64, 6.0, 40], "900 K": [0.054, 0.54, 5.1, 36]}, "conductivity_over_relaxation_time_by_axis_1e18_per_ohm_m_s": {"a": {"300 K": [0.056, 0.55, 4.9, 27], "600 K": [0.046, 0.46, 4.3, 23], "900 K": [0.037, 0.37, 3.4, 20]}, "c": {"300 K": [0.12, 1.2, 11, 77], "600 K": [0.1, 1.0, 9.6, 73], "900 K": [0.089, 0.88, 8.5, 68]}}, "undoped_seebeck_coefficient_microvolt_per_K": {"900 K": 62}, "undoped_seebeck_coefficient_with_scattering_by_density_of_states_microvolt_per_K": {"900 K": 624}, "undoped_seebeck_coefficient_by_axis_microvolt_per_K": {"a": {"900 K": 36}, "c": {"900 K": 83}}, "undoped_conductivity_over_relaxation_time_1e18_per_ohm_m_s": {"900 K": 0.00064}, "undoped_conductivity_over_relaxation_time_by_axis_1e18_per_ohm_m_s": {"a": {"900 K": 0.00041}, "c": {"900 K": 0.0011}}, "undoped_carriers_of_each_sign_per_cm3": {"900 K": 5100000000000000.0}, "fermi_level_above_the_conduction_band_bottom_eV": {"300 K": [-0.06, 0.0, 0.09, 0.3], "600 K": [-0.21, -0.08, 0.05, 0.29], "900 K": [-0.38, -0.2, 0.0, 0.26]}, "conductivity_mass_in_electron_masses": {"300 K": [0.36, 0.37, 0.41, 0.65], "600 K": [0.44, 0.44, 0.47, 0.71], "900 K": [0.52, 0.52, 0.55, 0.79]}, "seebeck_mass_in_electron_masses": {"300 K": [0.89, 0.91, 0.98, 0.86], "600 K": [0.98, 0.99, 1.0, 1.0], "900 K": [1.0, 1.0, 1.1, 1.1]}, "highest_power_factor_over_relaxation_time_1e10_W_per_m_K2_s": {"300 K": 10, "600 K": 25, "900 K": 39}, "doping_at_that_power_factor_per_cm3": {"300 K": 8e+19, "600 K": 2e+20, "900 K": 3e+20}, "seebeck_coefficient_at_that_power_factor_microvolt_per_K": {"300 K": -134, "600 K": -149, "900 K": -161}, "gap_of_these_bands_eV": 1.45}, "ground_state": {"method": "r²SCAN+rVV10", "program": "dft", "energy_above_hull_meV_per_atom": 28, "magnetic_order": "none"}, "notes_on_the_results": {"notes": ["HSE06's levels were calculated at every k-point. A rough fit to them, from r²SCAN's bands, served only to choose the first of those k-points.", "The bands have a gap of 1.45 eV, against a gap of 1.19 eV in r²SCAN with spin–orbit coupling.", "Within 0.3 eV of their bottom, the conduction bands have minima at Γ (one valley) and at M (3 valleys, 0.02 eV higher). Valleys with a barrier of under 15 meV between them count as one. Where two bands cross, the interpolation can make the crossing look like a valley.", "The sums count the calculated bands' states within 1.2 eV of the band edges, with BoltzTraP2's limit on the Fermi function's argument (fd._FD_XMAX) set to 60. For the second set, our script finds the mean squared velocity at each energy in bins of 0.005 meV, on up to eight randomly shifted k-meshes.", "BoltzTraP2 interpolated the bands from 91 k-points that symmetry leaves distinct, and misses further points near the edges by about 3 meV. As a check, the sums were repeated with those further points in the interpolation, with other random shifts. That changes the given tables of Seebeck coefficients and conductivities by 5% or less, with a coefficient's size taken as at least 86 μV/K and at most 500.", "The undoped values hang on the gap, and the coefficient above all on the assumption that electrons and holes have the same relaxation time. At 900 K they hold only for a perfect crystal, since a real one's defects can outnumber so few carriers. At 300 and 600 K so few carriers cross the gap that they aren't given.", "The remaining notes are on the crystal's structure and ground state.", "The crystal lies 28 meV per atom above another structure of this formula, one from the Materials Project in space group Pm-3m."]}, "run_times": {"this_property": ["r²SCAN single point, 2 runs (10 atoms): 8 s (4×4×4 k-mesh) and 13 s (162 k-points) on 4 vCPUs (AMD EPYC).", "r²SCAN single point with band energies, 2 runs (10 atoms, 4×4×4 k-mesh): 9 s (bands at 8 k-points) and 15 s (bands at 40 k-points) on 4 vCPUs (AMD EPYC).", "r²SCAN+SOC single point with band energies, 5 runs (10 atoms, 4×4×4 k-mesh): from 15 s (bands at 31 k-points) to 20 s (bands at 50 k-points) on 16 vCPUs (Intel Xeon), summing to 85 s.", "r²SCAN+SOC single point with band energies, 2 runs (10 atoms, 4×4×4 k-mesh): 25 s (bands at 4 k-points) and 28 s (bands at 3 k-points) on 4 vCPUs (Intel Xeon).", "Gaussian-process model of a hybrid's correction to the bands, 4 runs: 1 to 2 s each on 4 vCPUs (Intel Xeon), summing to 7 s.", "HSE06+SOC single point with band energies, 3 runs (10 atoms, 3×3×3 k-mesh, light settings): from 3.5 min to 4.9 min (both of those: bands at 12 k-points) on 16 vCPUs (Intel Xeon), summing to 13 min.", "HSE06+SOC single point with band energies, 2 runs (10 atoms, 3×3×3 k-mesh, bands at 61 k-points, light settings): 10 to 15 min each on 16 vCPUs (Intel Xeon).", "BoltzTraP2, band interpolation and Boltzmann transport, 2 runs (10 atoms, 10 bands): 20 s (119 irreducible k-points) and 26 s (91 irreducible k-points) on 4 vCPUs (AMD EPYC).", "BoltzTraP2, band interpolation and search for valleys (10 atoms, 10 bands, 91 irreducible k-points): 5 s on 4 vCPUs (AMD EPYC).", "Together these used 11 vCPU-hours."]}}